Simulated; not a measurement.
{"formula": "Cs2RbTlF4", "space_group": "P2/m", "property": "band gap", "method": {"name": "HSE06, without phonons or spin–orbit coupling, but for the values that name the coupling", "program": "dft", "known_error": "In our tests on ten halides of Tl or Pb, HSE06 without spin–orbit coupling missed the measured gap by 0.3 eV on average, either way."}, "notes": ["The change that spin–orbit coupling makes to the gap is from HSE06 made self-consistent with it.", "In our tests on five halides of Tl or Pb, HSE06's gap with the coupling was 0.4 to 1.0 eV narrower than the measured one.", "Coordinates of k are in the reciprocal axes of the conventional cell."], "structure": {"cell": {"a": 7.099, "b": 4.103, "c": 7.11, "beta": 109.38}, "sites": [["Cs", "1a", 0, 0, 0], ["Cs", "1e", 0.5, 0.5, 0], ["Rb", "1f", 0, 0.5, 0.5], ["Tl", "1g", 0.5, 0, 0.5], ["F", "2m", 0.245, 0, 0.7313], ["F", "2n", 0.2562, 0.5, 0.268]], "relaxed_in": "r²SCAN", "starting_structure": "a calculated one from the Alexandria database"}, "values": {"band_gap_eV": 5.28, "gap_type": "indirect", "valence_top_at": "zone-boundary point k = (0.5, 0.5, 0)", "conduction_bottom_at": "zone-boundary point k = (0, 0, 0.5)", "least_direct_gap_eV": 5.57, "least_direct_gap_at": "zone-boundary point k = (0.5, 0.5, 0)", "band_gap_with_spin_orbit_eV": 5.07, "least_direct_gap_with_spin_orbit_eV": 5.21}, "ground_state": {"method": "r²SCAN", "program": "dft", "energy_above_hull_meV_per_atom": 26, "band_gap_eV": 4.49, "band_gap_with_spin_orbit_eV": 4.27, "magnetic_order": "none"}, "run_times": {"this_property": ["HSE06 single point with band energies (8 atoms, 45 k-points, bands at 10 k-points): 11 s on 16 vCPUs (Intel Xeon).", "HSE06 single point (8 atoms, 16 k-points): 6 s on 16 vCPUs (Intel Xeon).", "HSE06+SOC single point (8 atoms, 16 k-points): 25 s on 16 vCPUs (Intel Xeon).", "Together these used 11 vCPU-minutes."]}}